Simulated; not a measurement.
{"subject": "Segregation of Ru in place of Al to the (211) twin boundary of CuAl2 (θ phase)", "series": ["Guests in place of Al at the (211) twin boundary of CuAl2 (θ phase), in which the guest changes", "Ru in place of Al at the grain boundaries of CuAl2 (θ phase), in which the boundary changes"], "method": "Plane-wave PAW r²SCAN, at a cutoff of 450 eV, with no spin–orbit coupling, zero-point energy or entropy. The periodic cell has 144 sites and one guest for every 0.74 nm² of the boundary, 8.4 Å from its images. Its size is fixed, and its second boundary, whose atoms are held, is 14.1 Å away. The learned potential PET-MAD proposed forms at the boundary from 71 starts. r²SCAN relaxed 7 of those forms, mostly the likeliest to be lowest. The perfect crystal, in a cell of 96 sites, was searched likewise. Throughout, the perfect crystal included, the guest replaces one Al atom. It may prefer another sort of site, which isn't compared here. A guest beside a vacancy wasn't tried, and a large one may lie lower there. Relaxations ran to 0.015 eV/Å, looser than the program's default, on 5 k-points with a Gaussian smearing of 0.25 eV. Each energy is a single point on 27 k-points, at a smearing of 0.15 eV, with a search for lower electronic states, extrapolated to no smearing. In those the program solves a few k-points and interpolates to the rest, which isn't its default, and the search's trials take a coarser mesh. The other cells' meshes are about as dense. The other methods are such single points on r²SCAN's lowest structures, scaled to their own volume of CuAl2: PBEsol (360 eV, lengths × 1.0011) and RPBE (360 eV, lengths × 1.0199). Neighbours are an element's atoms up to 1.25 times as far as its nearest. A Bader charge is left out where the program warned that the basins are ill-defined. A segregation energy is a form's energy less that of the guest's lowest form in the perfect crystal, so a negative one means that the boundary binds it. Whether the guest would dissolve or precipitate isn't tested.", "known_errors": "In our tests on 6 cases in conducting compounds, twice the area moved the lowest segregation energy by 0.03 eV on average (3% of the mean size, and at most 0.05 eV), and the change in the work of separation by 0.02 eV on average (2% of the mean size, and at most 0.03 eV). Harder searches on other potentials found a form over 0.05 eV lower, in the bulk or at the boundary, in 1 of 20 random cases, and on the faces in 1 of 20. The wider cells were of NiAl, RuAl and TiN, the searches were in those, ZrN and TaN, and neither had a silicide or an antisite.", "lab_check": "Too few measurements could be compared to pass or fail our segregation energies in conducting compounds. Against the only one, a loosely measured free energy in NiAl, r²SCAN bound the guest too strongly, by 438% of the measured size.", "clean_boundary": {"method": "r²SCAN", "crystal": "θ phase", "disorientation_deg": 68.16, "energy_J_m2": 0.283, "excess_volume_A": -0.0, "work_of_separation_J_m2": 2.2, "roomiest_hole_radius_A": 2.11, "roomiest_hole_radius_in_the_bulk_A": 1.85, "repeat_in_coincidence_cells": 1, "found_by": "A search of 873 trials on interatomic potentials, ranked by the learned PET-MAD, varied the grains' slide, the boundary's number of atoms and its repeat, at the crystal's composition. r²SCAN relaxed the lowest candidates, and this is the lowest of those that ended soundly, or the simplest that ties with it."}, "in_the_perfect_crystal": [{"form": "in place of Al", "r²SCAN": {"site_without_the_guest": {"neighbours": "4 Cu at a mean 2.56 Å and 11 Al at a mean 3.04 Å", "Voronoi_volume_A3": 15.6}, "guest_to_neighbours_A": {"Al": [2.45, 2.78, 2.79, 2.87, 2.88, 2.89, 2.9, 2.98, 3.01], "Cu": [2.71, 2.72, 2.72, 2.74]}, "guest_Voronoi_volume_A3": 15.0, "largest_move_of_the_host_A": 0.24, "guest_Bader_charge_e": -1.53}}], "at_the_boundary": [{"form": "in place of Al, 0.6 Å from the plane", "such_places_per_nm2": 2.71, "r²SCAN": {"site_without_the_guest": {"neighbours": "5 Cu at a mean 2.59 Å and 9 Al at a mean 3.00 Å", "Voronoi_volume_A3": 15.3}, "guest_off_that_site_A": 0.85, "guest_to_neighbours_A": {"Al": [2.48, 2.52, 2.54, 2.62, 2.63, 2.81], "Cu": [2.73, 2.8, 2.85, 2.92, 3.01, 3.1, 3.19]}, "guest_Voronoi_volume_A3": 14.9, "largest_move_of_the_host_A": 0.33, "guest_Bader_charge_e": -2.52, "segregation_energy_eV": -1.12}}, {"form": "in place of Al, 0.7 Å from the plane", "such_places_per_nm2": 2.71, "r²SCAN": {"site_without_the_guest": {"neighbours": "4 Cu at a mean 2.59 Å and 9 Al at a mean 2.95 Å", "Voronoi_volume_A3": 15.4}, "guest_off_that_site_A": 0.45, "guest_to_neighbours_A": {"Al": [2.5, 2.51, 2.6, 2.64, 2.7, 2.78, 2.94, 3.01, 3.04], "Cu": [2.62, 2.75, 2.99, 3.02]}, "guest_Voronoi_volume_A3": 14.3, "largest_move_of_the_host_A": 0.49, "guest_Bader_charge_e": -2.72, "segregation_energy_eV": -0.96}}, {"form": "in place of Al, 0.8 Å from the plane", "such_places_per_nm2": 2.71, "r²SCAN": {"site_without_the_guest": {"neighbours": "4 Cu at a mean 2.52 Å and 10 Al at a mean 3.02 Å", "Voronoi_volume_A3": 15.5}, "guest_off_that_site_A": 1.23, "guest_to_neighbours_A": {"Al": [2.41, 2.45, 2.5, 2.57, 2.64, 2.86, 2.87, 2.94], "Cu": [2.74, 2.91, 2.97, 3.05, 3.36]}, "guest_Voronoi_volume_A3": 14.5, "largest_move_of_the_host_A": 0.58, "guest_Bader_charge_e": -3.15, "segregation_energy_eV": -0.9}}, {"form": "in place of Al, 1.0 Å from the plane (the tightest site)", "such_places_per_nm2": 2.71, "r²SCAN": {"site_without_the_guest": {"neighbours": "3 Cu at a mean 2.49 Å and 10 Al at a mean 2.94 Å", "Voronoi_volume_A3": 15.2}, "guest_to_neighbours_A": {"Al": [2.54, 2.56, 2.58, 2.61, 2.73, 2.82, 2.86, 2.94, 3.11], "Cu": [2.62, 2.64, 2.66]}, "guest_Voronoi_volume_A3": 14.0, "largest_move_of_the_host_A": 0.29, "segregation_energy_eV": -0.85}}, {"form": "in place of Al, 0.9 Å from the plane", "such_places_per_nm2": 2.71, "r²SCAN": {"site_without_the_guest": {"neighbours": "4 Cu at a mean 2.63 Å and 10 Al at a mean 2.96 Å", "Voronoi_volume_A3": 15.4}, "guest_off_that_site_A": 0.83, "guest_to_neighbours_A": {"Al": [2.51, 2.52, 2.56, 2.57, 2.61, 3.02], "Cu": [2.57, 2.67, 2.93, 2.95, 3.11]}, "guest_Voronoi_volume_A3": 14.7, "largest_move_of_the_host_A": 0.44, "guest_Bader_charge_e": -2.51, "segregation_energy_eV": -0.6}}, {"form": "in place of Al, 1.7 Å from the plane", "such_places_per_nm2": 2.71, "r²SCAN": {"site_without_the_guest": {"neighbours": "4 Cu at a mean 2.55 Å and 10 Al at a mean 3.01 Å", "Voronoi_volume_A3": 15.6}, "guest_off_that_site_A": 0.33, "guest_to_neighbours_A": {"Al": [2.48, 2.65, 2.67, 2.73, 2.74, 2.79, 2.8, 2.9], "Cu": [2.67, 2.75, 2.78, 2.79]}, "guest_Voronoi_volume_A3": 14.5, "largest_move_of_the_host_A": 0.36, "segregation_energy_eV": -0.52}}, {"form": "in place of Al, 1.4 Å from the plane (the roomiest site)", "such_places_per_nm2": 2.71, "r²SCAN": {"site_without_the_guest": {"neighbours": "3 Cu at a mean 2.57 Å and 10 Al at a mean 3.00 Å", "Voronoi_volume_A3": 16.5}, "guest_to_neighbours_A": {"Al": [2.53, 2.7, 2.71, 2.72, 2.73, 2.76, 2.88, 2.92, 3.08], "Cu": [2.74, 2.74, 2.74]}, "guest_Voronoi_volume_A3": 15.1, "largest_move_of_the_host_A": 0.32, "guest_Bader_charge_e": -2.28, "segregation_energy_eV": -0.48}}], "lowest_form": {"segregation_energy_eV": {"r²SCAN": -1.12, "PBEsol": -1.03, "RPBE": -1.05}, "agreement": "The methods agree on the sign. In r²SCAN, PBEsol and RPBE the boundary binds the guest. They span 0.09 eV, or 8% of the largest."}, "cohesion": {"method": "The cell is parted at the weakest cut that was found for the clean boundary (others may be as weak) by 13 Å of vacuum, with a dipole correction, and relaxed. The change in the work of separation is the guest's energy on the faces less that in its lowest form at the boundary (Rice and Wang's measure), so a positive one strengthens it and a negative one embrittles it. This is ideal brittle parting, with no plasticity, and it matters only as far as the guest gathers there. r²SCAN relaxed 4 of the potential's forms on the faces.", "lab_check": "Too few measurements could be compared to pass or fail our changes to cohesion in conducting compounds. r²SCAN had the right sign for 0 of 2 guests that mechanical tests find to strengthen NiAl's boundaries, or for 2 of 2 with the guest left where the cut finds it. No other compound was checked.", "with_the_guest_in_its_lowest_form_on_or_just_under_either_face": {"form": "in place of Al, 1.0 Å beneath the outermost plane of a face that ends in Al and Cu, though open to the vacuum", "r²SCAN": {"site_without_the_guest": {"neighbours": "2 Cu at a mean 2.51 Å and 6 Al at a mean 2.84 Å"}, "guest_off_that_site_A": 0.96, "guest_to_neighbours_A": {"Al": [2.41, 2.45, 2.46, 2.58, 2.67, 2.73], "Cu": [2.7, 2.81, 2.81, 3.07]}, "largest_move_of_the_host_A": 0.81, "change_in_work_function_eV": 0.13, "segregation_energy_eV": -0.71}, "change_in_work_of_separation_eV_per_guest": {"r²SCAN": 0.41, "PBEsol": 0.41, "RPBE": 0.25}, "at_this_coverage": {"r²SCAN": {"J_m2": 0.09, "percent_of_the_clean_work": 4.0}}, "agreement": "The methods agree on the sign. In r²SCAN, PBEsol and RPBE it raises the work of separation of the boundary. They span 0.16 eV, or 39% of the largest."}, "with_the_guest_left_where_that_cut_finds_it": {"form": "in place of Al, 1.1 Å beneath the outermost plane of a face that ends in Al and Cu, though open to the vacuum", "r²SCAN": {"site_without_the_guest": {"neighbours": "4 Cu at a mean 2.49 Å and 7 Al at a mean 3.07 Å"}, "guest_off_that_site_A": 0.61, "guest_to_neighbours_A": {"Al": [2.45, 2.52, 2.55, 2.56, 2.62], "Cu": [2.57, 2.58, 2.61, 2.66]}, "largest_move_of_the_host_A": 0.52, "change_in_work_function_eV": 0.1, "segregation_energy_eV": 0.38}, "change_in_work_of_separation_eV_per_guest": {"r²SCAN": 1.5, "PBEsol": 1.34, "RPBE": 1.15}, "at_this_coverage": {"r²SCAN": {"J_m2": 0.33, "percent_of_the_clean_work": 14.8}}, "agreement": "The methods agree on the sign. In r²SCAN, PBEsol and RPBE it raises the work of this parting, which isn't the easiest. They span 0.35 eV, or 23% of the largest."}}, "structure": {"about": "The lowest form at the boundary, relaxed in r²SCAN, in Å, from the guest outwards. The boundary is normal to z.", "cell": [[6.84, -4.802, 0.0], [1.689, 9.603, 0.0], [0.0, 0.0, 28.107]], "atoms": "Ru 0.00 0.00 0.00; Al 0.82 -1.07 2.08; Al 2.34 -0.46 -0.84; Al -1.54 0.54 1.95; Al 0.65 -2.53 -0.13; Al 1.53 2.14 -0.12; Cu 0.85 1.24 -2.28; Cu -1.48 -1.97 1.33; Al -0.02 -1.03 -2.61; Cu -1.60 -2.08 -1.09; Cu 0.95 1.40 2.38; Cu -0.69 2.69 -1.16; Cu -3.05 -0.51 0.13; Cu -0.60 2.87 1.27; Al -2.88 1.89 -0.46; Al -1.52 1.54 -3.19; Al 3.33 0.96 1.71; Al -3.06 -0.57 -2.41; Cu 2.34 -0.29 -3.38; Cu 0.06 -3.43 2.46; Cu -0.04 -3.64 -2.20; Cu 2.40 -0.13 3.69; Al 2.32 -2.76 -2.72; Al -1.43 -1.89 3.88; Al 1.75 3.77 1.93; Al 0.07 0.25 4.60; Al 3.19 2.04 -2.72; Al -3.74 -1.65 2.33; Al 0.83 3.67 -2.92; Al 2.38 -3.84 1.58; Al -0.59 2.87 3.84; Cu -2.22 4.29 0.15; Al -2.93 3.10 2.31; Al 0.16 4.97 -0.47; Al 0.83 1.24 -4.78; Al -2.38 -3.25 -3.16; Al -2.93 0.75 4.22; Al 1.59 -2.47 4.34; Al -1.48 -0.88 -4.98; Al -2.17 4.22 -2.43; Al 2.39 2.36 4.30; Al 1.42 -5.23 -0.77; Al -0.67 5.31 2.10; Al 1.47 -1.44 -5.49; Al -0.02 -3.55 -4.75; Cu -1.53 1.58 -5.73; Cu -3.88 -1.74 -4.55; Cu 1.47 -5.08 -3.35; Cu -3.02 3.06 -4.57; Cu 1.56 -4.93 3.67; Cu -3.78 -1.57 4.86; Cu -1.41 1.76 6.01; Al -0.69 3.92 -5.12; Al 3.82 0.74 -5.18; Cu -2.92 3.22 4.86; Al -0.77 -4.59 4.62; Al 2.43 -0.04 6.23; Al 2.31 3.39 -5.50; Cu -0.03 0.10 -6.87; Al 0.09 -2.18 6.53; Cu -2.35 -3.19 -5.70; Al -2.27 -0.56 6.65; Al -2.16 6.73 -0.41; Cu -2.26 -3.04 6.00; Al 0.92 2.62 6.53; Cu 0.08 0.29 7.17; Al 2.98 -4.07 -5.15; Al -2.13 5.55 4.30; Al 2.32 0.97 -7.40; Al -0.88 -2.21 -7.52; Al -0.03 2.59 -7.52; Al -1.43 4.23 6.67; Al 1.57 -4.84 6.23; Al 3.08 -2.72 6.97; Al -2.37 0.44 -7.84; Al -3.87 -1.68 -7.10; Al 3.91 2.09 6.97; Cu 1.46 -1.37 -8.05; Al -3.02 3.12 -7.11; Cu -0.87 -4.67 -6.89; Al 1.49 -3.83 -7.38; Cu -0.77 -4.51 7.17; Cu 1.58 -1.17 8.34; Al -1.41 1.85 8.56; Cu 2.31 3.44 -8.05; Al 1.59 1.31 8.96; Al -2.26 -2.94 8.56; Al -0.77 -0.81 9.30; Cu 2.41 3.63 8.34; Al -0.04 0.13 -9.44; Al -1.53 5.25 -7.83; Al 0.74 -3.49 8.96; Al -3.76 -0.30 8.90; Cu 2.97 -2.83 -9.22; Al 0.06 3.99 9.30; Cu 3.82 1.98 -9.21; Al -2.36 -1.97 -9.75; Al 3.01 -0.35 -9.78; Al -1.52 2.83 -9.74; Cu 3.08 -2.63 9.51; Al -2.92 4.50 8.90; Al 0.63 -2.53 -10.19; Cu 3.93 2.17 9.51; Al 1.47 2.27 -10.19; Al -0.88 -4.67 -9.44; Cu -2.34 0.51 -10.40; Cu -2.27 0.74 10.71; Al 1.59 -1.09 10.87; Al 2.17 -5.15 -9.77; Al 0.07 1.61 11.15; Al -0.78 -3.18 11.15; Cu -0.88 -1.04 -11.63; Cu -1.50 5.31 -10.39; Al -3.15 -1.59 11.37; Cu -0.76 -0.70 11.86; Al -2.30 3.21 11.36; Al 1.55 -0.15 -11.96; Al 3.08 1.01 11.64; Cu -1.43 5.54 10.72; Cu -0.04 3.76 -11.63; Al -0.85 1.40 -12.13; Al 0.74 -5.90 10.87; Al 2.97 -2.71 -11.75; Al 2.24 -3.79 11.64; Al 3.81 2.09 -11.75; Cu 0.08 4.10 11.85; Al -1.69 -3.41 -12.13; Al -3.22 -0.54 -12.43; Al 0.71 -4.96 -11.96; Cu 0.63 -2.51 -12.74; Cu 1.48 2.29 -12.74; Cu 0.76 -2.24 12.92; Cu 1.60 2.56 12.92; Al -2.37 4.26 -12.43; Al -2.24 0.89 13.30; Al 0.72 0.30 13.58; Al 2.99 -1.50 13.64; Al -1.49 -1.76 13.93; Al -0.65 3.04 13.93; Cu 3.10 0.92 -13.91; Al -0.12 -4.50 13.58; Al -1.40 5.69 13.30; Cu 2.26 -3.88 -13.91; Al 2.15 -6.31 13.64"}, "run_times": ["relaxations with the learned potential PET-MAD, which propose the guest's sites, 3 runs (96 to 144 atoms): 46 to 201 s each on 16 vCPUs (AMD EPYC, Intel Xeon).", "r²SCAN relaxation, 16 runs (96 to 144 atoms): 84 to 745 s each on 8 vCPUs (AMD EPYC, Intel Xeon).", "r²SCAN single point, with a search for lower electronic states, in the DFT code (96 atoms): 375 s on 8 vCPUs (AMD EPYC).", "r²SCAN single point, with a search for lower electronic states, in the DFT code, 4 runs (96 to 144 atoms): 23 to 45 s each on one H100.", "PBEsol stresses of the perfect crystal, for its lattice, in the DFT code (6 atoms): 51 s on 16 vCPUs (AMD EPYC).", "PBEsol single point, with a search for lower electronic states, in the DFT code, 2 runs (96 atoms): 158 to 179 s each on 8 vCPUs (AMD EPYC).", "RPBE stresses of the perfect crystal, for its lattice, in the DFT code (6 atoms): 49 s on 16 vCPUs (AMD EPYC).", "RPBE single point, with a search for lower electronic states, in the DFT code, 2 runs (96 atoms): 138 to 200 s each on 8 vCPUs (AMD EPYC).", "r²SCAN single point, with a search for lower electronic states, in the DFT code, 7 runs (144 atoms): 356 to 739 s each on 16 vCPUs (AMD EPYC, Intel Xeon).", "PBEsol single point, with a search for lower electronic states, in the DFT code (144 atoms): 158 s on 16 vCPUs (AMD EPYC).", "PBEsol single point, with a search for lower electronic states, in the DFT code (144 atoms): 15 s on one H200.", "RPBE single point, with a search for lower electronic states, in the DFT code (144 atoms): 224 s on 16 vCPUs (AMD EPYC).", "RPBE single point, with a search for lower electronic states, in the DFT code (144 atoms): 18 s on one H200.", "r²SCAN relaxation, 4 runs (144 atoms): 383 to 1,241 s each on 16 vCPUs (Intel Xeon).", "r²SCAN single point, with a search for lower electronic states, in the DFT code (144 atoms): 44 s on one H200.", "PBEsol single point, with a search for lower electronic states, in the DFT code, 3 runs (144 atoms): 22 to 23 s each on one H100.", "RPBE single point, with a search for lower electronic states, in the DFT code, 3 runs (144 atoms): 24 to 38 s each on one H100."]}